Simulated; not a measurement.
{"material": "Hf0.5Zr0.5O2 with Ti on 18.8% of the cation sites, stress-free", "wanted": "its permittivity, stiffness and piezoelectric constants", "series": ["Hf0.5Zr0.5O2 with 6 X on cation sites, in a cell of 32 formula units, stress-free: the element X changes", "Hf0.5Zr0.5O2 with n Ti on cation sites, in a cell of 32 formula units, stress-free: the number n changes", "Fluorite oxides with 6 Ti on cation sites, in a cell of 32 formula units, stress-free: the host changes"], "method": "Plane-wave PAW DFT in our DFT code, at 0 K, in a neutral periodic cell of 32 formula units, Hf13Zr13Ti6O64, with a smooth cutoff centred at 570 eV (510 in HSE06). Structures were searched with the learned potential PET-MAD, and relaxed on the forces of r²SCAN+rVV10. The cations are in one fixed quasi-random arrangement. The search for the tetragonal phase leans against forms in which Hf and Zr lose their eighth bond, so such a form can lie lower. The cell's edges are relaxed and its angles held, but for the monoclinic one. Values in r²SCAN, PBEsol, LDA and HSE06 are each relaxed again in that functional, on its own lattice. Gaps are between the last filled and the first empty level on four k-points that include Γ, after a search for lower electronic states. Optical permittivities and Born charges are by perturbation theory, on k-points that our DFT code refines. The ions' harmonic response, the stiffness and the Berry phases are by finite differences on the k-point (¼, ¼, ¼), and in HSE06 on those four points.", "definitions": "Permittivities are relative and at fixed strain, stiffnesses are at fixed field, and piezoelectric constants are the proper ones. All are those of one domain, with no part from moving walls, hopping defects or a change of phase. Axes 1, 2 and 3 are x, y and z, which lie along or near each cell's a, b and c. In the polar phase a is the long axis, and c points along the polarisation as counted from the fluorite structure. The tetragonal phase has a cell like the fluorite's, and its fourfold axis is that of its largest shift, which is usually a. d33f is along c, with the plane across it clamped. A mean is a third of the trace. The effective polar frequency is that at which one vibration with all the Born charges' strength would give the ions' part of the permittivity. The shifts are means along axis 3, for a field or a strain along it, and linearity is tested only there. Coordinations are Hoppe's effective ones.", "known_errors": ["Mean errors of r²SCAN+rVV10 against measurements at room temperature, with marks that were set beforehand: monoclinic and polar fluorites' static permittivity, 17% on 4 values (mark 25%); bulk yttria-stabilised zirconia's static permittivity, 21% on 4 values (mark 20%) and 44% on 1 change with doping, which misses; doped tetragonal and cubic films' static permittivity, 41% on 6 values (mark 25%), which misses; yttria-stabilised zirconia's optical permittivity, 9% on 1 value (mark 10%).", "For HfO2 and its alloys alone, the sizes were off by these amounts: static permittivity −31 to +145% (8 values).", "For ZrO2 and its alloys alone, the sizes were off by these amounts: static permittivity −11 to +27% (6 values); optical permittivity +9% (1 value).", "Laboratories differ by up to about half on these permittivities. Stiffnesses, piezoelectric constants, strained films and uncompensated vacancies weren't checked against measurements.", "Against denser k-meshes, in one or two doped cells, the semilocal permittivities, stiffnesses and e33 moved by 0.2% at most, and the shears' e by under 2%, but the one k-point splits tetragonal HfO2's two equal principal values by up to 6%.", "In 16 polar cells VASP, along our DFT code's patterns of shifts, differed on average by 2.9% in the ions' part of ε33, 3.7% in e33 and 0.6% in C33.", "In 3 doped hafnias, the standard deviation between two or three quasi-random arrangements was 0 to 2% in the monoclinic phase's mean static permittivity, 1 to 5% in the polar one's, 18 to 39% in the tetragonal one's and 7 to 43% in e33.", "In 5 doped zirconias, the standard deviation between two or three quasi-random arrangements was 0 to 1% in the monoclinic phase's mean static permittivity, 1 to 10% in the polar one's, 2 to 7% in the tetragonal one's and 3 to 32% in e33."], "doubts": ["Some of these results are doubtful; see the notes after them."], "phases": {"polar orthorhombic (Pca2₁)": {"mean_static_permittivity": {"r²SCAN+rVV10": 30.3, "r²SCAN": 31.4, "PBEsol": 31.3, "LDA": 28.1, "HSE06": 30.2}, "static_permittivity_11_22_33": {"r²SCAN+rVV10": [24.0, 33.7, 33.2], "r²SCAN": [23.9, 35.1, 35.3], "PBEsol": [26.0, 35.3, 32.5], "LDA": [24.9, 31.5, 27.9], "HSE06": [22.8, 32.7, 35.1]}, "mean_optical_permittivity": {"r²SCAN+rVV10": 5.24, "r²SCAN": 5.16, "PBEsol": 5.74, "LDA": 5.78, "HSE06": 4.72}, "e33_C_per_m2": {"r²SCAN+rVV10": -2.7, "r²SCAN": -2.5, "PBEsol": -2.25, "LDA": -1.91, "HSE06": -2.58}, "e31_C_per_m2": {"r²SCAN+rVV10": -4.65, "r²SCAN": -4.68, "PBEsol": -3.9, "LDA": -2.49, "HSE06": -4.96}, "e32_C_per_m2": {"r²SCAN+rVV10": -3.07, "r²SCAN": -2.87, "PBEsol": -2.68, "LDA": -2.12, "HSE06": -2.75}, "e15_C_per_m2": {"r²SCAN+rVV10": -0.88, "r²SCAN": -0.9, "PBEsol": -0.86, "LDA": -0.59, "HSE06": -0.98}, "e24_C_per_m2": {"r²SCAN+rVV10": 0.63, "r²SCAN": 0.49, "PBEsol": 0.75, "LDA": 0.89, "HSE06": 0.32}, "d33_pm_per_V": {"r²SCAN+rVV10": -5.6, "r²SCAN": -4.9, "PBEsol": -3.8, "LDA": -2.9, "HSE06": -8.0}, "d31_pm_per_V": {"r²SCAN+rVV10": -21.1, "r²SCAN": -24.8, "PBEsol": -14.9, "LDA": -5.3, "HSE06": -45.6}, "d32_pm_per_V": {"r²SCAN+rVV10": -3.7, "r²SCAN": -2.6, "PBEsol": -3.3, "LDA": -2.7, "HSE06": -0.2}, "d15_pm_per_V": {"r²SCAN+rVV10": -14.7, "r²SCAN": -20.4, "PBEsol": -14.4, "LDA": -7.2, "HSE06": -40.7}, "d24_pm_per_V": {"r²SCAN+rVV10": 7.4, "r²SCAN": 5.7, "PBEsol": 9.4, "LDA": 10.5, "HSE06": 4.2}, "d33f_pm_per_V": {"r²SCAN+rVV10": -8.08, "r²SCAN": -7.23, "PBEsol": -6.8, "LDA": -5.17, "HSE06": -7.62}, "C11_C22_C33_GPa": {"r²SCAN+rVV10": [220, 358, 347], "r²SCAN": [181, 354, 347], "PBEsol": [246, 351, 341], "LDA": [354, 388, 372], "HSE06": [111, 348, 338]}, "C23_C13_C12_GPa": {"r²SCAN+rVV10": [94, 28, 65], "r²SCAN": [101, 24, 60], "PBEsol": [100, 49, 82], "LDA": [123, 97, 135], "HSE06": [99, -3, 43]}, "C44_C55_C66_GPa": {"r²SCAN+rVV10": [81, 63, 116], "r²SCAN": [79, 46, 101], "PBEsol": [75, 61, 111], "LDA": [84, 82, 129], "HSE06": [80, 25, 91]}, "Hill_bulk_and_shear_moduli_GPa": {"r²SCAN+rVV10": [136, 96], "r²SCAN": [129, 85], "PBEsol": [151, 93], "LDA": [202, 107], "HSE06": [100, 70]}, "gap_eV": {"r²SCAN+rVV10": 3.15, "r²SCAN": 3.21, "PBEsol": 2.76, "LDA": 2.73, "HSE06": 4.66}, "lattice_constants_A": {"r²SCAN+rVV10": [5.237, 4.977, 5.022], "r²SCAN": [5.288, 4.99, 5.044], "PBEsol": [5.222, 4.973, 5.013], "LDA": [5.16, 4.933, 4.966], "HSE06": [5.315, 4.982, 5.044]}, "what_explains_them_in_r²SCAN+rVV10": {"volume_per_cation_site_A3": 32.72, "density_g_per_cm3": 7.639, "by_element": {"Ti": {"coordination": 5.7, "bond_A": 1.999, "bader_charge_e": 2.35, "mean_born_charge_e": 5.28, "shift_against_O_pm_per_MV_per_cm": 1.52, "shift_against_O_pm_per_percent_of_strain": -2.45}, "Hf": {"coordination": 6.7, "bond_A": 2.122, "bader_charge_e": 2.73, "mean_born_charge_e": 5.32, "shift_against_O_pm_per_MV_per_cm": 0.99, "shift_against_O_pm_per_percent_of_strain": -1.51}, "Zr": {"coordination": 6.7, "bond_A": 2.136, "bader_charge_e": 2.69, "mean_born_charge_e": 5.39, "shift_against_O_pm_per_MV_per_cm": 1.03, "shift_against_O_pm_per_percent_of_strain": -1.48}, "O": {"coordination": 3.2, "bond_A": 2.1, "bader_charge_e": -1.32, "mean_born_charge_e": -2.67}}, "largest_shear_stress_that_the_held_shape_leaves_GPa": 0.5, "anions'_mean_polar_shift_A": 0.265, "effective_polar_frequency_per_cm": 277, "ions'_part_of_the_permittivity_33": {"linear": 28.0, "between fields of ±1 MV/cm": 28.1}, "with_the_ions_clamped": {"e33_C_per_m2": 0.66, "C33_GPa": 442}, "ions'_part_of_e33_C_per_m2": {"linear": -3.36, "between strains of ±0.5%": -3.36}}}, "tetragonal (P4₂/nmc)": {"mean_static_permittivity": {"r²SCAN+rVV10": 47.2, "r²SCAN": 42.3, "PBEsol": 45.1, "LDA": 40.3, "HSE06": 30.5}, "static_permittivity's_principal_values": {"r²SCAN+rVV10": [20.3, 37.1, 84.3], "r²SCAN": [19.9, 33.5, 73.6], "PBEsol": [21.5, 37.0, 76.7], "LDA": [20.8, 41.2, 59.1], "HSE06": [19.6, 33.7, 38.3]}, "mean_optical_permittivity": {"r²SCAN+rVV10": 5.13, "r²SCAN": 5.07, "PBEsol": 5.6, "LDA": 5.65, "HSE06": 4.67}, "gap_eV": {"r²SCAN+rVV10": 3.49, "r²SCAN": 3.54, "PBEsol": 3.08, "LDA": 3.03, "HSE06": 4.91}, "lattice_constants_A": {"r²SCAN+rVV10": [5.238, 5.031, 5.03], "r²SCAN": [5.287, 5.046, 5.04], "PBEsol": [5.225, 5.027, 5.025], "LDA": [5.149, 4.989, 4.983], "HSE06": [5.272, 5.05, 5.037]}, "share_of_Hf_and_Zr_with_eight_bonds_of_those_that_vacancies_allow": {"r²SCAN+rVV10": 0.54, "r²SCAN": 0.38, "PBEsol": 0.46, "LDA": 0.58, "HSE06": 0.19}, "no_value": {"r²SCAN+rVV10": "It's unstable against some strain, so nothing that rests on its stiffness is given."}, "what_explains_them_in_r²SCAN+rVV10": {"volume_per_cation_site_A3": 33.14, "density_g_per_cm3": 7.544, "by_element": {"Ti": {"coordination": 5.0, "bond_A": 1.934, "bader_charge_e": 2.35, "mean_born_charge_e": 5.31, "shift_against_O_pm_per_MV_per_cm": 2.6}, "Hf": {"coordination": 6.3, "bond_A": 2.114, "bader_charge_e": 2.73, "mean_born_charge_e": 5.34, "shift_against_O_pm_per_MV_per_cm": 3.1}, "Zr": {"coordination": 6.4, "bond_A": 2.133, "bader_charge_e": 2.69, "mean_born_charge_e": 5.39, "shift_against_O_pm_per_MV_per_cm": 2.65}, "O": {"coordination": 3.0, "bond_A": 2.079, "bader_charge_e": -1.32, "mean_born_charge_e": -2.68}}, "largest_shear_stress_that_the_held_shape_leaves_GPa": 0.3, "anions'_mean_tetragonal_shift_along_a_b_c_A": [0.36, 0.03, 0.01], "effective_polar_frequency_per_cm": 214, "ions'_part_of_the_permittivity_33": {"linear": 61.7, "between fields of ±1 MV/cm": 66.2}}}, "monoclinic (P2₁/c)": {"mean_static_permittivity": {"r²SCAN+rVV10": 21.5, "r²SCAN": 21.9, "PBEsol": 22.1, "LDA": 21.1, "HSE06": 21.6}, "static_permittivity's_principal_values": {"r²SCAN+rVV10": [16.6, 22.4, 25.4], "r²SCAN": [16.9, 22.4, 26.6], "PBEsol": [17.4, 22.8, 26.2], "LDA": [16.6, 22.2, 24.6], "HSE06": [16.6, 21.7, 26.4]}, "mean_optical_permittivity": {"r²SCAN+rVV10": 5.06, "r²SCAN": 5.01, "PBEsol": 5.5, "LDA": 5.54, "HSE06": 4.61}, "Hill_bulk_and_shear_moduli_GPa": {"r²SCAN+rVV10": [170, 90]}, "gap_eV": {"r²SCAN+rVV10": 3.32, "r²SCAN": 3.36, "PBEsol": 2.94, "LDA": 2.91, "HSE06": 4.73}, "lattice_constants_A": {"r²SCAN+rVV10": [5.255, 5.057, 5.145], "r²SCAN": [5.291, 5.08, 5.143], "PBEsol": [5.255, 5.057, 5.137], "LDA": [5.192, 5.009, 5.106], "HSE06": [5.294, 5.084, 5.124]}, "what_explains_them_in_r²SCAN+rVV10": {"angles_deg": [90.0, 90.0, 99.3], "volume_per_cation_site_A3": 33.74, "density_g_per_cm3": 7.41, "by_element": {"Ti": {"coordination": 5.7, "bond_A": 1.998, "bader_charge_e": 2.34, "mean_born_charge_e": 5.1, "shift_against_O_pm_per_MV_per_cm": 0.82}, "Hf": {"coordination": 6.7, "bond_A": 2.121, "bader_charge_e": 2.72, "mean_born_charge_e": 5.26, "shift_against_O_pm_per_MV_per_cm": 0.55}, "Zr": {"coordination": 6.7, "bond_A": 2.132, "bader_charge_e": 2.68, "mean_born_charge_e": 5.33, "shift_against_O_pm_per_MV_per_cm": 0.56}, "O": {"coordination": 3.3, "bond_A": 2.103, "bader_charge_e": -1.32, "mean_born_charge_e": -2.63}}, "largest_shear_stress_that_the_held_shape_leaves_GPa": 0.3, "effective_polar_frequency_per_cm": 336, "ions'_part_of_the_permittivity_33": {"linear": 17.4, "between fields of ±1 MV/cm": 17.4}}}}, "changes": {"from": "Hf0.5Zr0.5O2, stress-free", "the polar phase's mean static permittivity": {"r²SCAN+rVV10": 7.4, "r²SCAN": 7.8, "PBEsol": 7.1, "LDA": 5.4, "HSE06": 7.5, "methods_agree_on_the_sign": "yes"}, "the polar phase's e33, in C/m²": {"r²SCAN+rVV10": -1.18, "r²SCAN": -1.13, "PBEsol": -0.81, "LDA": -0.3, "HSE06": -1.23, "methods_agree_on_the_sign": "yes"}, "the polar phase's d33 with its plane clamped, in pm/V": {"r²SCAN+rVV10": -4.2, "r²SCAN": -3.75, "PBEsol": -2.98, "LDA": -1.01, "HSE06": -4.3, "methods_agree_on_the_sign": "yes"}, "the tetragonal phase's mean static permittivity": {"r²SCAN+rVV10": -13.0, "r²SCAN": -35.0, "PBEsol": -18.3, "LDA": -5.9, "HSE06": -32.4, "methods_agree_on_the_sign": "yes"}, "the monoclinic phase's mean static permittivity": {"r²SCAN+rVV10": 3.0, "r²SCAN": 3.1, "PBEsol": 2.7, "LDA": 2.6, "HSE06": 3.5, "methods_agree_on_the_sign": "yes"}}, "r²SCAN+rVV10_structure_of_the_polar_phase": {"cell_A": [[10.473, 0.0, 0.0], [0.0, 9.954, 0.0], [0.0, 0.0, 10.044]], "fractional_positions": {"Ti": "0.9782 0.9963 0.9988; 0.7698 0.4936 0.7461; 0.5154 0.7483 0.7445; 0.4813 0.4970 0.4941; 0.5172 0.2560 0.2558; 0.2739 0.5024 0.7370", "Hf": "0.9850 0.9916 0.5015; 0.0167 0.7607 0.2485; 0.9866 0.4932 0.5025; 0.0133 0.2566 0.7514; 0.7352 0.7546 0.4994; 0.7350 0.2626 0.5053; 0.5163 0.7584 0.2494; 0.4806 0.4882 0.0035; 0.5164 0.2643 0.7500; 0.2663 0.9935 0.2470; 0.2341 0.7583 0.0023; 0.2355 0.7596 0.4990; 0.2333 0.2583 0.9947", "Zr": "0.0138 0.7574 0.7516; 0.9810 0.4883 0.9992; 0.0162 0.2571 0.2538; 0.7620 0.9886 0.7510; 0.7652 0.9942 0.2471; 0.7332 0.7528 0.9958; 0.7632 0.4894 0.2543; 0.7284 0.2601 0.0046; 0.4853 0.9916 0.9971; 0.4882 0.9897 0.5041; 0.2658 0.9891 0.7543; 0.2667 0.4874 0.2521; 0.2407 0.2611 0.5045", "O": "0.8611 0.8540 0.8730; 0.8852 0.8539 0.6233; 0.8654 0.8540 0.3737; 0.8908 0.8606 0.1198; 0.9304 0.5873 0.8171; 0.8161 0.5874 0.5743; 0.9346 0.5900 0.3221; 0.8134 0.5879 0.0736; 0.8512 0.3602 0.8688; 0.8907 0.3576 0.6248; 0.8666 0.3552 0.3775; 0.8822 0.3501 0.1247; 0.9338 0.0872 0.8287; 0.8191 0.0921 0.5751; 0.9317 0.0896 0.3235; 0.8190 0.0863 0.0649; 0.6050 0.8750 0.8664; 0.6347 0.8847 0.6225; 0.6162 0.8962 0.3718; 0.6365 0.8906 0.1202; 0.6839 0.6447 0.8086; 0.5610 0.6480 0.5667; 0.6832 0.6606 0.3206; 0.5648 0.6556 0.0724; 0.6060 0.3887 0.8835; 0.6492 0.3926 0.6399; 0.6076 0.3952 0.3877; 0.6275 0.3941 0.1345; 0.6753 0.1496 0.8316; 0.5720 0.1580 0.5769; 0.6815 0.1686 0.3191; 0.5651 0.1572 0.0859; 0.3613 0.8535 0.8758; 0.3910 0.8456 0.6292; 0.3672 0.8611 0.3753; 0.3860 0.8544 0.1253; 0.4372 0.6010 0.8134; 0.3164 0.5862 0.5693; 0.4342 0.5915 0.3305; 0.3167 0.5886 0.0735; 0.3539 0.3705 0.8664; 0.3975 0.3661 0.6186; 0.3699 0.3554 0.3735; 0.3870 0.3466 0.1250; 0.4312 0.0961 0.8229; 0.3209 0.0879 0.5709; 0.4377 0.1021 0.3173; 0.3135 0.0863 0.0651; 0.1089 0.8903 0.8818; 0.1362 0.8944 0.6263; 0.1166 0.8959 0.3765; 0.1383 0.8898 0.1285; 0.1884 0.6446 0.8155; 0.0681 0.6626 0.5676; 0.1856 0.6609 0.3201; 0.0661 0.6565 0.0688; 0.1021 0.3809 0.8827; 0.1453 0.3993 0.6364; 0.1178 0.3947 0.3811; 0.1346 0.3860 0.1276; 0.1835 0.1587 0.8170; 0.0687 0.1620 0.5696; 0.1849 0.1605 0.3203; 0.0632 0.1435 0.0672"}}, "notes_on_the_results": {"doubts": ["The polar phase's softest strain has a modulus of 61 GPa in r²SCAN+rVV10, 44 GPa in r²SCAN, 60 GPa in PBEsol, 82 GPa in LDA and 24 GPa in HSE06, so the constants d that involve it are uncertain.", "In every method the tetragonal cell has distorted with the cell's own period, and only 19 to 58% of the Hf and Zr that could have eight bonds keep them. That can halve its permittivity.", "In r²SCAN+rVV10 the tetragonal cell would deform if it were wholly free, so its permittivity is only that of a held cell. The other methods weren't tested for that."]}, "run_times": ["one phase's search with PET-MAD, and its r²SCAN+rVV10 relaxations in our DFT code, 3 runs (96 atoms): 202 to 663 s each on 4 vCPUs (AMD EPYC).", "one phase's search with PET-MAD, and its r²SCAN+rVV10 relaxations in our DFT code, 3 runs (96 atoms): 165 to 430 s each on 8 vCPUs (AMD EPYC).", "r²SCAN+rVV10 relaxations and responses to fields and strains, for 3 phases, in our DFT code (96 atoms): 4,597 s on 8 vCPUs (AMD EPYC).", "the phases relaxed again in r²SCAN, in our DFT code, with steps from PET-MAD (96 atoms): 347 s on 4 vCPUs (AMD EPYC).", "r²SCAN relaxations and responses to fields and strains, for 3 phases, in our DFT code (96 atoms): 2,576 s on 8 vCPUs (AMD EPYC).", "the phases relaxed again in PBEsol, in our DFT code, with steps from PET-MAD (96 atoms): 148 s on 4 vCPUs (AMD EPYC).", "PBEsol relaxations and responses to fields and strains, for 3 phases, in our DFT code (96 atoms): 1,881 s on 8 vCPUs (AMD EPYC).", "the phases relaxed again in LDA, in our DFT code, with steps from PET-MAD (96 atoms): 251 s on 4 vCPUs (AMD EPYC).", "LDA relaxations and responses to fields and strains, for 3 phases, in our DFT code (96 atoms): 1,525 s on 8 vCPUs (AMD EPYC).", "HSE06 relaxations and responses to fields and strains, for 3 phases, in our DFT code (96 atoms): 478 s on one H200."]}